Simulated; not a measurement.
{"material": "amorphous Hf₀.₇Si₀.₃O₂ on 4H-SiC", "family": "amorphous insulators on GaN and silicon carbide", "design": {"channel": "4H-SiC", "host": "Hf", "guest": "Si", "share": 0.3, "nitrogen": 0}, "what": "one periodic stack of amorphous Hf₀.₇Si₀.₃O₂ and 4H-SiC(0001), with two interfaces", "formula": "Hf23C120H24O78Si130", "method": "Quenched from the melt with the learned potential PET-MAD, and partly relaxed in r²SCAN with the channel's inner planes held. The barriers use this stack's line-up, HSE06 edges for the channel, and dielectric-dependent PBE0 edges for the vibrating glass. The channel is two mirrored halves, whose backs are capped with hydrogen and face each other across a gap.", "check_against_measurements": {"summary": "Barriers for holes were compared with 18 photoemission values from three groups, mostly of simple oxides on GaN. A change of insulator within one group's values was 0.63 eV off, against 1.03 eV for predicting no change, but among the metal oxides alone it was hardly better than predicting no change. Barriers for electrons failed the same check (1.6 eV off, no better than no change), and oxynitrides, the interface's own dipole and the other properties are unchecked.", "properties": {"barrier for holes": {"bar": "missed, with an error in a change of 0.63 eV, where 0.5 was allowed and predicting no change gives 1.03", "least_change_taken_as_resolved": "0.65 eV"}}, "failed": {"barrier for electrons": "an error in a change of 1.63 eV, against a bar of 0.50 and 1.60 for predicting no change"}}, "known_limit": "Against 12 measured cases on GaN and SiC, ten of this method's conduction edges were within about 0.8 eV, as often high as low. MgO's was about 3 eV too low, and that of an oxide of Al and Ti 1.5 eV too high. So a change in the barrier for electrons between insulators was no better than predicting none.", "caveats": ["By our own rule, a cell is partly crystallised if its cations' strongest Bragg peak is over half a perfect crystal's. Glassy ones have 0.15 to 0.4 of it, and some lie between.", "The hybrid's gaps of these glasses can miss those of real films by about 2 eV either way. Silica's is 9.9 eV against a measured 8.9 (Afanas'ev and Stesmans, 2000), and MgO's barriers on GaN are 2.3 eV for holes and 0.1 for electrons, against a measured 1.2 and 2.8 (Supardan and colleagues, 2019)."], "against_photoemission": "This very pair wasn't compared. In the check's HfO₂ on 4H-SiC, the insulator's conduction edge over the channel's valence edge is 0.23 eV above one group's measured value, and the barrier for holes is 0.57 eV above one group's measured value. This design may miss by another amount.", "quench_ps": 13.8, "partly_crystallised": false, "strongest_bragg_peak_of_the_cations": 0.241, "barriers_ev": {"electrons": 0.612, "holes": 3.153}, "r2scan_gap_at_one_k_point_ev": 2.731, "largest_force_left_ev_angstrom": 0.062, "structure_from_learned_potential": {"lattice_angstrom": [[9.228, 5.328, 0.0], [-9.228, 5.328, 0.0], [0.0, 0.0, 45.646]], "sites_fractional": [["Si", 0.0017, 0.5046, 0.6003], ["Si", 0.1697, 0.8391, 0.6007], ["Si", 0.0011, 0.0055, 0.6012], ["Si", 0.169, 0.3389, 0.6015], ["Si", 0.3344, 0.6709, 0.6013], ["Si", 0.336, 0.1683, 0.6005], ["Si", 0.5028, 0.5053, 0.6016], ["Si", 0.6674, 0.8384, 0.5984], ["Si", 0.4996, 0.0021, 0.5999], ["Si", 0.6691, 0.3423, 0.6008], ["Si", 0.8327, 0.6713, 0.6019], ["Si", 0.836, 0.1712, 0.6007], ["C", 0.1679, 0.6711, 0.587], ["C", 0.3348, 0.0031, 0.5856], ["C", 0.1697, 0.1717, 0.5875], ["C", 0.3351, 0.5039, 0.5876], ["C", 0.4988, 0.8361, 0.5861], ["C", 0.5008, 0.337, 0.5872], ["C", 0.6673, 0.6704, 0.5864], ["C", 0.8358, 0.0055, 0.5862], ["C", 0.6681, 0.1713, 0.5878], ["C", 0.8356, 0.5056, 0.5866], ["C", 0.0013, 0.8376, 0.588], ["C", 0.0022, 0.3371, 0.5866], ["Si", 0.1668, 0.6675, 0.5455], ["Si", 0.3334, 0.0004, 0.5449], ["Si", 0.1673, 0.1677, 0.5458], ["Si", 0.3336, 0.5005, 0.5458], ["Si", 0.4991, 0.8334, 0.5451], ["Si", 0.5, 0.3339, 0.5456], ["Si", 0.6667, 0.6668, 0.5454], ["Si", 0.8342, 0.0012, 0.5451], ["Si", 0.6669, 0.1676, 0.5457], ["Si", 0.8337, 0.5011, 0.5455], ["Si", 0.0, 0.8339, 0.5459], ["Si", 0.0004, 0.3338, 0.5454], ["C", 0.1667, 0.5, 0.5315], ["C", 0.3333, 0.8333, 0.5315], ["C", 0.1667, 1.0, 0.5315], ["C", 0.3333, 0.3333, 0.5315], ["C", 0.5, 0.6667, 0.5315], ["C", 0.5, 0.1667, 0.5315], ["C", 0.6667, 0.5, 0.5315], ["C", 0.8333, 0.8333, 0.5315], ["C", 0.6667, 1.0, 0.5315], ["C", 0.8333, 0.3333, 0.5315], ["C", 0.0, 0.6667, 0.5315], ["C", 0.0, 0.1667, 0.5315], ["Si", 0.1667, 0.5, 0.49], ["Si", 0.3333, 0.8333, 0.49], ["Si", 0.1667, 1.0, 0.49], ["Si", 0.3333, 0.3333, 0.49], ["Si", 0.5, 0.6667, 0.49], ["Si", 0.5, 0.1667, 0.49], ["Si", 0.6667, 0.5, 0.49], ["Si", 0.8333, 0.8333, 0.49], ["Si", 0.6667, 1.0, 0.49], ["Si", 0.8333, 0.3333, 0.49], ["Si", 0.0, 0.6667, 0.49], ["Si", 0.0, 0.1667, 0.49], ["C", 0.1667, 0.6667, 0.4762], ["C", 0.3333, 0.0, 0.4762], ["C", 0.1667, 0.1667, 0.4762], ["C", 0.3333, 0.5, 0.4762], ["C", 0.5, 0.8333, 0.4762], ["C", 0.5, 0.3333, 0.4762], ["C", 0.6667, 0.6667, 0.4762], ["C", 0.8333, 0.0, 0.4762], ["C", 0.6667, 0.1667, 0.4762], ["C", 0.8333, 0.5, 0.4762], ["C", 0.0, 0.8333, 0.4762], ["C", 0.0, 0.3333, 0.4762], ["Si", 0.1667, 0.6667, 0.4349], ["Si", 0.3333, 0.0, 0.4349], ["Si", 0.1667, 0.1667, 0.4349], ["Si", 0.3333, 0.5, 0.4349], ["Si", 0.5, 0.8333, 0.4349], ["Si", 0.5, 0.3333, 0.4349], ["Si", 0.6667, 0.6667, 0.4349], ["Si", 0.8333, 0.0, 0.4349], ["Si", 0.6667, 0.1667, 0.4349], ["Si", 0.8333, 0.5, 0.4349], ["Si", 0.0, 0.8333, 0.4349], ["Si", 0.0, 0.3333, 0.4349], ["C", 1.0, 0.5, 0.4212], ["C", 0.1667, 0.8333, 0.4212], ["C", 0.0, 0.0, 0.4212], ["C", 0.1667, 0.3333, 0.4212], ["C", 0.3333, 0.6667, 0.4212], ["C", 0.3333, 0.1667, 0.4212], ["C", 0.5, 0.5, 0.4212], ["C", 0.6667, 0.8333, 0.4212], ["C", 0.5, 1.0, 0.4212], ["C", 0.6667, 0.3333, 0.4212], ["C", 0.8333, 0.6667, 0.4212], ["C", 0.8333, 0.1667, 0.4212], ["Si", 1.0, 0.5, 0.3797], ["Si", 0.1667, 0.8333, 0.3797], ["Si", 0.0, 0.0, 0.3797], ["Si", 0.1667, 0.3333, 0.3797], ["Si", 0.3333, 0.6667, 0.3797], ["Si", 0.3333, 0.1667, 0.3797], ["Si", 0.5, 0.5, 0.3797], ["Si", 0.6667, 0.8333, 0.3797], ["Si", 0.5, 1.0, 0.3797], ["Si", 0.6667, 0.3333, 0.3797], ["Si", 0.8333, 0.6667, 0.3797], ["Si", 0.8333, 0.1667, 0.3797], ["C", 0.1667, 0.6667, 0.3659], ["C", 0.3333, 0.0, 0.3659], ["C", 0.1667, 0.1667, 0.3659], ["C", 0.3333, 0.5, 0.3659], ["C", 0.5, 0.8333, 0.3659], ["C", 0.5, 0.3333, 0.3659], ["C", 0.6667, 0.6667, 0.3659], ["C", 0.8333, 0.0, 0.3659], ["C", 0.6667, 0.1667, 0.3659], ["C", 0.8333, 0.5, 0.3659], ["C", 0.0, 0.8333, 0.3659], ["C", 0.0, 0.3333, 0.3659], ["H", 0.1667, 0.6667, 0.3425], ["H", 0.3333, 0.0, 0.3425], ["H", 0.1667, 0.1667, 0.3425], ["H", 0.3333, 0.5, 0.3425], ["H", 0.5, 0.8333, 0.3425], ["H", 0.5, 0.3333, 0.3425], ["H", 0.6667, 0.6667, 0.3425], ["H", 0.8333, 0.0, 0.3425], ["H", 0.6667, 0.1667, 0.3425], ["H", 0.8333, 0.5, 0.3425], ["H", 0.0, 0.8333, 0.3425], ["H", 0.0, 0.3333, 0.3425], ["Si", 0.9973, 0.5042, 0.0004], ["Si", 0.162, 0.837, 0.0013], ["Si", 0.997, 0.9991, 1.0], ["Si", 0.1676, 0.333, 0.9983], ["Si", 0.3272, 0.6662, 0.9986], ["Si", 0.3326, 0.1641, 0.0015], ["Si", 0.4963, 0.4991, 0.9997], ["Si", 0.6628, 0.8334, 0.9997], ["Si", 0.4956, 0.0006, 0.9989], ["Si", 0.6672, 0.3382, 0.9983], ["Si", 0.8302, 0.6692, 0.0018], ["Si", 0.8329, 0.1681, 0.9995], ["C", 0.1644, 0.6698, 0.0138], ["C", 0.3316, 0.9993, 0.0147], ["C", 0.1649, 0.1661, 0.0133], ["C", 0.3303, 0.501, 0.013], ["C", 0.4958, 0.8332, 0.0124], ["C", 0.4996, 0.3337, 0.0135], ["C", 0.6616, 0.6665, 0.0137], ["C", 0.8309, 0.0003, 0.0138], ["C", 0.665, 0.1687, 0.012], ["C", 0.8305, 0.5011, 0.014], ["C", 0.9969, 0.8351, 0.015], ["C", 0.0007, 0.3356, 0.0124], ["Si", 0.1666, 0.6672, 0.0551], ["Si", 0.3333, 0.9998, 0.0555], ["Si", 0.1661, 0.1667, 0.0549], ["Si", 0.3326, 0.5002, 0.0546], ["Si", 0.4991, 0.8332, 0.0545], ["Si", 0.5004, 0.3335, 0.055], ["Si", 0.6653, 0.6667, 0.0551], ["Si", 0.8329, 1.0, 0.055], ["Si", 0.6662, 0.1671, 0.0543], ["Si", 0.8325, 0.4997, 0.0552], ["Si", 0.9997, 0.834, 0.0557], ["Si", 0.0005, 0.3337, 0.0545], ["C", 0.1667, 0.5, 0.0688], ["C", 0.3333, 0.8333, 0.0688], ["C", 0.1667, 1.0, 0.0688], ["C", 0.3333, 0.3333, 0.0688], ["C", 0.5, 0.6667, 0.0688], ["C", 0.5, 0.1667, 0.0688], ["C", 0.6667, 0.5, 0.0688], ["C", 0.8333, 0.8333, 0.0688], ["C", 0.6667, 1.0, 0.0688], ["C", 0.8333, 0.3333, 0.0688], ["C", 0.0, 0.6667, 0.0688], ["C", 0.0, 0.1667, 0.0688], ["Si", 0.1667, 0.5, 0.1103], ["Si", 0.3333, 0.8333, 0.1103], ["Si", 0.1667, 1.0, 0.1103], ["Si", 0.3333, 0.3333, 0.1103], ["Si", 0.5, 0.6667, 0.1103], ["Si", 0.5, 0.1667, 0.1103], ["Si", 0.6667, 0.5, 0.1103], ["Si", 0.8333, 0.8333, 0.1103], ["Si", 0.6667, 1.0, 0.1103], ["Si", 0.8333, 0.3333, 0.1103], ["Si", 0.0, 0.6667, 0.1103], ["Si", 0.0, 0.1667, 0.1103], ["C", 0.1667, 0.6667, 0.1241], ["C", 0.3333, 0.0, 0.1241], ["C", 0.1667, 0.1667, 0.1241], ["C", 0.3333, 0.5, 0.1241], ["C", 0.5, 0.8333, 0.1241], ["C", 0.5, 0.3333, 0.1241], ["C", 0.6667, 0.6667, 0.1241], ["C", 0.8333, 0.0, 0.1241], ["C", 0.6667, 0.1667, 0.1241], ["C", 0.8333, 0.5, 0.1241], ["C", 0.0, 0.8333, 0.1241], ["C", 0.0, 0.3333, 0.1241], ["Si", 0.1667, 0.6667, 0.1655], ["Si", 0.3333, 0.0, 0.1655], ["Si", 0.1667, 0.1667, 0.1655], ["Si", 0.3333, 0.5, 0.1655], ["Si", 0.5, 0.8333, 0.1655], ["Si", 0.5, 0.3333, 0.1655], ["Si", 0.6667, 0.6667, 0.1655], ["Si", 0.8333, 0.0, 0.1655], ["Si", 0.6667, 0.1667, 0.1655], ["Si", 0.8333, 0.5, 0.1655], ["Si", 0.0, 0.8333, 0.1655], ["Si", 0.0, 0.3333, 0.1655], ["C", 1.0, 0.5, 0.1792], ["C", 0.1667, 0.8333, 0.1792], ["C", 0.0, 0.0, 0.1792], ["C", 0.1667, 0.3333, 0.1792], ["C", 0.3333, 0.6667, 0.1792], ["C", 0.3333, 0.1667, 0.1792], ["C", 0.5, 0.5, 0.1792], ["C", 0.6667, 0.8333, 0.1792], ["C", 0.5, 1.0, 0.1792], ["C", 0.6667, 0.3333, 0.1792], ["C", 0.8333, 0.6667, 0.1792], ["C", 0.8333, 0.1667, 0.1792], ["Si", 1.0, 0.5, 0.2206], ["Si", 0.1667, 0.8333, 0.2206], ["Si", 0.0, 0.0, 0.2206], ["Si", 0.1667, 0.3333, 0.2206], ["Si", 0.3333, 0.6667, 0.2206], ["Si", 0.3333, 0.1667, 0.2206], ["Si", 0.5, 0.5, 0.2206], ["Si", 0.6667, 0.8333, 0.2206], ["Si", 0.5, 1.0, 0.2206], ["Si", 0.6667, 0.3333, 0.2206], ["Si", 0.8333, 0.6667, 0.2206], ["Si", 0.8333, 0.1667, 0.2206], ["C", 0.1667, 0.6667, 0.2345], ["C", 0.3333, 0.0, 0.2345], ["C", 0.1667, 0.1667, 0.2345], ["C", 0.3333, 0.5, 0.2345], ["C", 0.5, 0.8333, 0.2345], ["C", 0.5, 0.3333, 0.2345], ["C", 0.6667, 0.6667, 0.2345], ["C", 0.8333, 0.0, 0.2345], ["C", 0.6667, 0.1667, 0.2345], ["C", 0.8333, 0.5, 0.2345], ["C", 0.0, 0.8333, 0.2345], ["C", 0.0, 0.3333, 0.2345], ["H", 0.1667, 0.6667, 0.2579], ["H", 0.3333, 0.0, 0.2579], ["H", 0.1667, 0.1667, 0.2579], ["H", 0.3333, 0.5, 0.2579], ["H", 0.5, 0.8333, 0.2579], ["H", 0.5, 0.3333, 0.2579], ["H", 0.6667, 0.6667, 0.2579], ["H", 0.8333, 0.0, 0.2579], ["H", 0.6667, 0.1667, 0.2579], ["H", 0.8333, 0.5, 0.2579], ["H", 0.0, 0.8333, 0.2579], ["H", 0.0, 0.3333, 0.2579], ["O", 0.5277, 0.4646, 0.7031], ["O", 0.7852, 0.7897, 0.8459], ["Hf", 0.0041, 0.8452, 0.7652], ["Hf", 0.787, 0.0342, 0.7343], ["O", 0.3116, 0.3747, 0.7417], ["Hf", 0.4281, 0.2767, 0.8763], ["O", 0.3052, 0.6574, 0.9626], ["O", 0.3084, 0.1234, 0.9109], ["O", 0.9534, 0.4704, 0.7345], ["O", 0.8458, 0.7746, 0.7964], ["O", 0.5508, 0.4579, 0.8543], ["Si", 0.4179, 0.505, 0.719], ["O", 0.8839, 0.6074, 0.8352], ["O", 0.004, 0.4994, 0.6363], ["O", 0.1279, 0.1572, 0.6998], ["O", 0.9975, 0.5185, 0.9649], ["O", 0.0019, 0.0249, 0.6365], ["O", 0.6594, 0.202, 0.6856], ["O", 0.544, 0.3817, 0.9147], ["Hf", 0.7662, 0.9169, 0.8073], ["O", 0.0862, 0.4694, 0.837], ["O", 0.4846, 0.481, 0.9641], ["O", 0.895, 0.8811, 0.9097], ["O", 0.5284, 0.7716, 0.8735], ["O", 0.2709, 0.6028, 0.79], ["Hf", 0.0203, 0.1716, 0.6653], ["O", 0.1449, 0.7698, 0.9169], ["Hf", 0.4516, 0.7606, 0.7697], ["Hf", 0.1657, 0.4168, 0.8793], ["Si", 0.2218, 0.4877, 0.8156], ["O", 0.9809, 0.2369, 0.7486], ["O", 0.0515, 0.1997, 0.8602], ["O", 0.354, 0.0045, 0.6852], ["Hf", 0.8865, 0.4305, 0.8268], ["O", 0.4649, 0.1187, 0.8615], ["O", 0.7367, 0.1921, 0.7406], ["O", 0.8329, 0.5463, 0.9176], ["Hf", 0.1835, 0.5371, 0.6672], ["Hf", 0.6514, 0.1151, 0.8789], ["O", 0.2754, 0.6297, 0.8949], ["O", 0.8769, 0.3621, 0.7867], ["O", 0.9867, 0.9912, 0.9636], ["Si", 0.9394, 0.7764, 0.8284], ["O", 0.8195, 0.6672, 0.6369], ["Hf", 0.6639, 0.5508, 0.6677], ["Hf", 0.951, 0.7503, 0.9321], ["O", 0.7903, 0.0509, 0.8997], ["O", 0.9912, 0.0492, 0.8128], ["Hf", 0.1443, 0.589, 0.9339], ["O", 0.0017, 0.344, 0.6822], ["Hf", 0.8897, 0.9806, 0.871], ["Si", 0.1241, 0.1848, 0.829], ["O", 0.6849, 0.731, 0.6858], ["O", 0.327, 0.6676, 0.637], ["Si", 0.3878, 0.7885, 0.881], ["Hf", 0.6461, 0.8756, 0.6744], ["Hf", 0.1444, 0.1852, 0.7407], ["O", 0.3681, 0.8923, 0.7567], ["Si", 0.3585, 0.0354, 0.7677], ["O", 0.092, 0.8295, 0.8064], ["Hf", 0.5179, 0.082, 0.7134], ["O", 0.1538, 0.8523, 0.9652], ["O", 0.4813, 0.9975, 0.6363], ["O", 0.2986, 0.3589, 0.8968], ["O", 0.5584, 0.7335, 0.8079], ["O", 0.3803, 0.0461, 0.8024], ["O", 0.8331, 0.6824, 0.9666], ["O", 0.1183, 0.6466, 0.6926], ["O", 0.0456, 0.4025, 0.9112], ["O", 0.3401, 0.1461, 0.6365], ["O", 0.7482, 0.0115, 0.8434], ["Hf", 0.3228, 0.9738, 0.9351], ["O", 0.4474, 0.9293, 0.903], ["O", 0.3341, 0.1551, 0.9651], ["O", 0.1739, 0.3206, 0.8062], ["O", 0.6678, 0.9411, 0.7719], ["O", 0.843, 0.1822, 0.6371], ["O", 0.3126, 0.8203, 0.853], ["O", 0.4749, 0.9986, 0.9633], ["O", 0.163, 0.3426, 0.6379], ["O", 0.6674, 0.8424, 0.9635], ["O", 0.4669, 0.1664, 0.7471], ["O", 0.6839, 0.2492, 0.9103], ["O", 0.5799, 0.9285, 0.7143], ["O", 0.2621, 0.172, 0.841], ["Hf", 0.3446, 0.3174, 0.9398], ["Si", 0.8893, 0.3257, 0.7528], ["O", 0.6629, 0.8554, 0.6333], ["O", 0.8327, 0.516, 0.6883], ["O", 0.833, 0.0343, 0.6904], ["O", 0.5137, 0.5062, 0.6371], ["O", 0.4844, 0.6498, 0.741], ["Hf", 0.5554, 0.6407, 0.8467], ["Hf", 0.266, 0.9681, 0.8381], ["Hf", 0.8255, 0.3408, 0.6628], ["O", 0.2005, 0.0312, 0.7598], ["O", 0.8372, 0.1597, 0.9636], ["O", 0.3326, 0.5211, 0.8428], ["O", 0.6819, 0.3621, 0.6367], ["O", 0.1856, 0.3264, 0.9623], ["Hf", 0.8247, 0.9964, 0.9416], ["O", 0.932, 0.9739, 0.7499], ["O", 0.9734, 0.7181, 0.7324], ["O", 0.3234, 0.5343, 0.6948], ["Si", 0.3387, 0.0021, 0.6502], ["Si", 0.694, 0.39, 0.9272], ["Si", 0.9723, 0.5945, 0.711], ["O", 0.1941, 0.8611, 0.6366], ["O", 0.6753, 0.3539, 0.9622], ["O", 0.7674, 0.2804, 0.8528], ["O", 0.0446, 0.8973, 0.8544]]}, "structure_after_r2scan": {"lattice_angstrom": [[9.228, 5.328, 0.0], [-9.228, 5.328, 0.0], [0.0, 0.0, 45.646]], "sites_fractional": [["Si", 0.0026, 0.4987, 0.6005], ["Si", 0.17, 0.8344, 0.6006], ["Si", 0.001, 0.9986, 0.6], ["Si", 0.1685, 0.3314, 0.6011], ["Si", 0.3352, 0.6657, 0.6016], ["Si", 0.336, 0.1632, 0.6006], ["Si", 0.5036, 0.5003, 0.6015], ["Si", 0.6682, 0.8335, 0.5983], ["Si", 0.4999, 0.998, 0.5996], ["Si", 0.6698, 0.3364, 0.6006], ["Si", 0.8336, 0.6658, 0.6016], ["Si", 0.8362, 0.1643, 0.5998], ["C", 0.1686, 0.6665, 0.5876], ["C", 0.3349, 0.999, 0.5855], ["C", 0.17, 0.1662, 0.5873], ["C", 0.3352, 0.4989, 0.5879], ["C", 0.4995, 0.8319, 0.5865], ["C", 0.5013, 0.3323, 0.5875], ["C", 0.668, 0.6661, 0.5865], ["C", 0.8357, 0.9997, 0.5858], ["C", 0.6686, 0.1668, 0.5877], ["C", 0.8365, 0.5005, 0.5869], ["C", 0.0016, 0.8319, 0.5876], ["C", 0.0025, 0.332, 0.5866], ["Si", 0.1669, 0.6667, 0.5457], ["Si", 0.3333, 0.9998, 0.5449], ["Si", 0.1675, 0.1669, 0.5456], ["Si", 0.3337, 0.4997, 0.5459], ["Si", 0.499, 0.8325, 0.5452], ["Si", 0.5001, 0.3331, 0.5457], ["Si", 0.6668, 0.6661, 0.5454], ["Si", 0.834, 0.0002, 0.5449], ["Si", 0.667, 0.1669, 0.5455], ["Si", 0.834, 0.5002, 0.5455], ["Si", 0.0, 0.8327, 0.5457], ["Si", 0.0005, 0.3331, 0.5453], ["C", 0.1667, 0.5, 0.5315], ["C", 0.3333, 0.8333, 0.5315], ["C", 0.1667, 1.0, 0.5315], ["C", 0.3333, 0.3333, 0.5315], ["C", 0.5, 0.6667, 0.5315], ["C", 0.5, 0.1667, 0.5315], ["C", 0.6667, 0.5, 0.5315], ["C", 0.8333, 0.8333, 0.5315], ["C", 0.6667, 1.0, 0.5315], ["C", 0.8333, 0.3333, 0.5315], ["C", 0.0, 0.6667, 0.5315], ["C", 0.0, 0.1667, 0.5315], ["Si", 0.1667, 0.5, 0.49], ["Si", 0.3333, 0.8333, 0.49], ["Si", 0.1667, 1.0, 0.49], ["Si", 0.3333, 0.3333, 0.49], ["Si", 0.5, 0.6667, 0.49], ["Si", 0.5, 0.1667, 0.49], ["Si", 0.6667, 0.5, 0.49], ["Si", 0.8333, 0.8333, 0.49], ["Si", 0.6667, 1.0, 0.49], ["Si", 0.8333, 0.3333, 0.49], ["Si", 0.0, 0.6667, 0.49], ["Si", 0.0, 0.1667, 0.49], ["C", 0.1667, 0.6667, 0.4762], ["C", 0.3333, 0.0, 0.4762], ["C", 0.1667, 0.1667, 0.4762], ["C", 0.3333, 0.5, 0.4762], ["C", 0.5, 0.8333, 0.4762], ["C", 0.5, 0.3333, 0.4762], ["C", 0.6667, 0.6667, 0.4762], ["C", 0.8333, 0.0, 0.4762], ["C", 0.6667, 0.1667, 0.4762], ["C", 0.8333, 0.5, 0.4762], ["C", 0.0, 0.8333, 0.4762], ["C", 0.0, 0.3333, 0.4762], ["Si", 0.1667, 0.6667, 0.4349], ["Si", 0.3333, 0.0, 0.4349], ["Si", 0.1667, 0.1667, 0.4349], ["Si", 0.3333, 0.5, 0.4349], ["Si", 0.5, 0.8333, 0.4349], ["Si", 0.5, 0.3333, 0.4349], ["Si", 0.6667, 0.6667, 0.4349], ["Si", 0.8333, 0.0, 0.4349], ["Si", 0.6667, 0.1667, 0.4349], ["Si", 0.8333, 0.5, 0.4349], ["Si", 0.0, 0.8333, 0.4349], ["Si", 0.0, 0.3333, 0.4349], ["C", 1.0, 0.5, 0.4212], ["C", 0.1667, 0.8333, 0.4212], ["C", 0.0, 0.0, 0.4212], ["C", 0.1667, 0.3333, 0.4212], ["C", 0.3333, 0.6667, 0.4212], ["C", 0.3333, 0.1667, 0.4212], ["C", 0.5, 0.5, 0.4212], ["C", 0.6667, 0.8333, 0.4212], ["C", 0.5, 1.0, 0.4212], ["C", 0.6667, 0.3333, 0.4212], ["C", 0.8333, 0.6667, 0.4212], ["C", 0.8333, 0.1667, 0.4212], ["Si", 1.0, 0.5, 0.3797], ["Si", 0.1667, 0.8333, 0.3797], ["Si", 0.0, 0.0, 0.3797], ["Si", 0.1667, 0.3333, 0.3797], ["Si", 0.3333, 0.6667, 0.3797], ["Si", 0.3333, 0.1667, 0.3797], ["Si", 0.5, 0.5, 0.3797], ["Si", 0.6667, 0.8333, 0.3797], ["Si", 0.5, 1.0, 0.3797], ["Si", 0.6667, 0.3333, 0.3797], ["Si", 0.8333, 0.6667, 0.3797], ["Si", 0.8333, 0.1667, 0.3797], ["C", 0.1667, 0.6667, 0.3659], ["C", 0.3333, 0.0, 0.3659], ["C", 0.1667, 0.1667, 0.3659], ["C", 0.3333, 0.5, 0.3659], ["C", 0.5, 0.8333, 0.3659], ["C", 0.5, 0.3333, 0.3659], ["C", 0.6667, 0.6667, 0.3659], ["C", 0.8333, 0.0, 0.3659], ["C", 0.6667, 0.1667, 0.3659], ["C", 0.8333, 0.5, 0.3659], ["C", 0.0, 0.8333, 0.3659], ["C", 0.0, 0.3333, 0.3659], ["H", 0.1667, 0.6667, 0.3425], ["H", 0.3333, 0.0, 0.3425], ["H", 0.1667, 0.1667, 0.3425], ["H", 0.3333, 0.5, 0.3425], ["H", 0.5, 0.8333, 0.3425], ["H", 0.5, 0.3333, 0.3425], ["H", 0.6667, 0.6667, 0.3425], ["H", 0.8333, 0.0, 0.3425], ["H", 0.6667, 0.1667, 0.3425], ["H", 0.8333, 0.5, 0.3425], ["H", 0.0, 0.8333, 0.3425], ["H", 0.0, 0.3333, 0.3425], ["Si", 0.9961, 0.5022, 0.0004], ["Si", 0.1609, 0.8343, 1.0], ["Si", 0.9992, 0.0011, 0.0005], ["Si", 0.1678, 0.3378, 0.9989], ["Si", 0.3293, 0.6682, 0.9988], ["Si", 0.3313, 0.1663, 0.0014], ["Si", 0.499, 0.5009, 0.0002], ["Si", 0.6637, 0.8321, 0.0003], ["Si", 0.4952, 0.9991, 0.9991], ["Si", 0.6659, 0.3326, 0.9988], ["Si", 0.8309, 0.6678, 0.0014], ["Si", 0.8311, 0.1637, 0.999], ["C", 0.164, 0.6683, 0.0135], ["C", 0.3299, 0.9992, 0.0138], ["C", 0.1653, 0.1698, 0.0135], ["C", 0.3324, 0.5029, 0.0132], ["C", 0.497, 0.8331, 0.0128], ["C", 0.5003, 0.3337, 0.0135], ["C", 0.6639, 0.6664, 0.0139], ["C", 0.8313, 0.9993, 0.0141], ["C", 0.6648, 0.1658, 0.0124], ["C", 0.8297, 0.4991, 0.0137], ["C", 0.9978, 0.8347, 0.0144], ["C", 0.9986, 0.334, 0.0122], ["Si", 0.1664, 0.6671, 0.0549], ["Si", 0.3326, 0.9995, 0.0551], ["Si", 0.1661, 0.1675, 0.0551], ["Si", 0.333, 0.5006, 0.0548], ["Si", 0.4992, 0.8331, 0.0547], ["Si", 0.5006, 0.3335, 0.055], ["Si", 0.6659, 0.6665, 0.0553], ["Si", 0.8329, 0.9997, 0.0552], ["Si", 0.6662, 0.1663, 0.0545], ["Si", 0.8324, 0.4994, 0.0551], ["Si", 0.9998, 0.8337, 0.0554], ["Si", 0.9999, 0.3331, 0.0546], ["C", 0.1667, 0.5, 0.0688], ["C", 0.3333, 0.8333, 0.0688], ["C", 0.1667, 1.0, 0.0688], ["C", 0.3333, 0.3333, 0.0688], ["C", 0.5, 0.6667, 0.0688], ["C", 0.5, 0.1667, 0.0688], ["C", 0.6667, 0.5, 0.0688], ["C", 0.8333, 0.8333, 0.0688], ["C", 0.6667, 1.0, 0.0688], ["C", 0.8333, 0.3333, 0.0688], ["C", 0.0, 0.6667, 0.0688], ["C", 0.0, 0.1667, 0.0688], ["Si", 0.1667, 0.5, 0.1103], ["Si", 0.3333, 0.8333, 0.1103], ["Si", 0.1667, 1.0, 0.1103], ["Si", 0.3333, 0.3333, 0.1103], ["Si", 0.5, 0.6667, 0.1103], ["Si", 0.5, 0.1667, 0.1103], ["Si", 0.6667, 0.5, 0.1103], ["Si", 0.8333, 0.8333, 0.1103], ["Si", 0.6667, 1.0, 0.1103], ["Si", 0.8333, 0.3333, 0.1103], ["Si", 0.0, 0.6667, 0.1103], ["Si", 0.0, 0.1667, 0.1103], ["C", 0.1667, 0.6667, 0.1241], ["C", 0.3333, 0.0, 0.1241], ["C", 0.1667, 0.1667, 0.1241], ["C", 0.3333, 0.5, 0.1241], ["C", 0.5, 0.8333, 0.1241], ["C", 0.5, 0.3333, 0.1241], ["C", 0.6667, 0.6667, 0.1241], ["C", 0.8333, 0.0, 0.1241], ["C", 0.6667, 0.1667, 0.1241], ["C", 0.8333, 0.5, 0.1241], ["C", 0.0, 0.8333, 0.1241], ["C", 0.0, 0.3333, 0.1241], ["Si", 0.1667, 0.6667, 0.1655], ["Si", 0.3333, 0.0, 0.1655], ["Si", 0.1667, 0.1667, 0.1655], ["Si", 0.3333, 0.5, 0.1655], ["Si", 0.5, 0.8333, 0.1655], ["Si", 0.5, 0.3333, 0.1655], ["Si", 0.6667, 0.6667, 0.1655], ["Si", 0.8333, 0.0, 0.1655], ["Si", 0.6667, 0.1667, 0.1655], ["Si", 0.8333, 0.5, 0.1655], ["Si", 0.0, 0.8333, 0.1655], ["Si", 0.0, 0.3333, 0.1655], ["C", 1.0, 0.5, 0.1792], ["C", 0.1667, 0.8333, 0.1792], ["C", 0.0, 0.0, 0.1792], ["C", 0.1667, 0.3333, 0.1792], ["C", 0.3333, 0.6667, 0.1792], ["C", 0.3333, 0.1667, 0.1792], ["C", 0.5, 0.5, 0.1792], ["C", 0.6667, 0.8333, 0.1792], ["C", 0.5, 1.0, 0.1792], ["C", 0.6667, 0.3333, 0.1792], ["C", 0.8333, 0.6667, 0.1792], ["C", 0.8333, 0.1667, 0.1792], ["Si", 1.0, 0.5, 0.2206], ["Si", 0.1667, 0.8333, 0.2206], ["Si", 0.0, 0.0, 0.2206], ["Si", 0.1667, 0.3333, 0.2206], ["Si", 0.3333, 0.6667, 0.2206], ["Si", 0.3333, 0.1667, 0.2206], ["Si", 0.5, 0.5, 0.2206], ["Si", 0.6667, 0.8333, 0.2206], ["Si", 0.5, 1.0, 0.2206], ["Si", 0.6667, 0.3333, 0.2206], ["Si", 0.8333, 0.6667, 0.2206], ["Si", 0.8333, 0.1667, 0.2206], ["C", 0.1667, 0.6667, 0.2345], ["C", 0.3333, 0.0, 0.2345], ["C", 0.1667, 0.1667, 0.2345], ["C", 0.3333, 0.5, 0.2345], ["C", 0.5, 0.8333, 0.2345], ["C", 0.5, 0.3333, 0.2345], ["C", 0.6667, 0.6667, 0.2345], ["C", 0.8333, 0.0, 0.2345], ["C", 0.6667, 0.1667, 0.2345], ["C", 0.8333, 0.5, 0.2345], ["C", 0.0, 0.8333, 0.2345], ["C", 0.0, 0.3333, 0.2345], ["H", 0.1667, 0.6667, 0.2579], ["H", 0.3333, 0.0, 0.2579], ["H", 0.1667, 0.1667, 0.2579], ["H", 0.3333, 0.5, 0.2579], ["H", 0.5, 0.8333, 0.2579], ["H", 0.5, 0.3333, 0.2579], ["H", 0.6667, 0.6667, 0.2579], ["H", 0.8333, 0.0, 0.2579], ["H", 0.6667, 0.1667, 0.2579], ["H", 0.8333, 0.5, 0.2579], ["H", 0.0, 0.8333, 0.2579], ["H", 0.0, 0.3333, 0.2579], ["O", 0.5282, 0.4246, 0.7009], ["O", 0.7802, 0.7279, 0.8467], ["Hf", 0.0022, 0.8003, 0.7663], ["Hf", 0.7833, 0.986, 0.7339], ["O", 0.3102, 0.325, 0.7391], ["Hf", 0.4135, 0.2039, 0.8795], ["O", 0.3105, 0.6649, 0.9625], ["O", 0.3076, 0.0341, 0.9089], ["O", 0.9523, 0.4268, 0.7342], ["O", 0.8405, 0.718, 0.7971], ["O", 0.5401, 0.3867, 0.8568], ["Si", 0.4151, 0.4595, 0.7169], ["O", 0.88, 0.5486, 0.8349], ["O", 0.006, 0.4858, 0.6367], ["O", 0.1214, 0.118, 0.6982], ["O", 0.9953, 0.5095, 0.9642], ["O", 0.0004, 0.0085, 0.6356], ["O", 0.6655, 0.1874, 0.6866], ["O", 0.5233, 0.3352, 0.917], ["Hf", 0.7552, 0.855, 0.8078], ["O", 0.0825, 0.4084, 0.8372], ["O", 0.4915, 0.4917, 0.9643], ["O", 0.9, 0.8412, 0.9115], ["O", 0.5284, 0.695, 0.8746], ["O", 0.2672, 0.5357, 0.7901], ["Hf", 0.0138, 0.146, 0.665], ["O", 0.1379, 0.6964, 0.9181], ["Hf", 0.4457, 0.7007, 0.7705], ["Hf", 0.1538, 0.354, 0.8792], ["Si", 0.2185, 0.4237, 0.8161], ["O", 0.9822, 0.1894, 0.7469], ["O", 0.0424, 0.1368, 0.8606], ["O", 0.3567, 0.9931, 0.6851], ["Hf", 0.8859, 0.3743, 0.8259], ["O", 0.4626, 0.0573, 0.861], ["O", 0.7385, 0.1464, 0.7403], ["O", 0.8138, 0.5012, 0.9171], ["Hf", 0.1867, 0.5114, 0.6662], ["Hf", 0.6475, 0.0659, 0.8787], ["O", 0.278, 0.5644, 0.8976], ["O", 0.8833, 0.3103, 0.786], ["O", 0.997, 0.0023, 0.9646], ["Si", 0.9339, 0.7187, 0.829], ["O", 0.8216, 0.6557, 0.6368], ["Hf", 0.6677, 0.5222, 0.6658], ["Hf", 0.9519, 0.6996, 0.932], ["O", 0.7896, 0.0089, 0.8993], ["O", 0.9834, 0.9848, 0.8138], ["Hf", 0.1426, 0.5206, 0.9367], ["O", 0.9999, 0.3195, 0.6819], ["Hf", 0.88, 0.919, 0.8723], ["Si", 0.1175, 0.1192, 0.83], ["O", 0.6898, 0.6992, 0.687], ["O", 0.3303, 0.6572, 0.6377], ["Si", 0.3921, 0.7196, 0.8817], ["Hf", 0.6377, 0.8323, 0.6745], ["Hf", 0.1435, 0.1352, 0.7389], ["O", 0.3561, 0.8262, 0.7596], ["Si", 0.3538, 0.9742, 0.7689], ["O", 0.0878, 0.7749, 0.8072], ["Hf", 0.523, 0.0538, 0.7123], ["O", 0.1499, 0.8353, 0.9636], ["O", 0.4815, 0.9937, 0.6358], ["O", 0.2773, 0.2862, 0.8979], ["O", 0.5533, 0.6695, 0.8079], ["O", 0.3715, 0.9841, 0.8039], ["O", 0.8352, 0.6728, 0.9659], ["O", 0.126, 0.6154, 0.6944], ["O", 0.032, 0.343, 0.9102], ["O", 0.3395, 0.1401, 0.6368], ["O", 0.7341, 0.9451, 0.8442], ["Hf", 0.3222, 0.8941, 0.9336], ["O", 0.4573, 0.8624, 0.9031], ["O", 0.3267, 0.1701, 0.9654], ["O", 0.1703, 0.2558, 0.8073], ["O", 0.6634, 0.8826, 0.7715], ["O", 0.8428, 0.1666, 0.6363], ["O", 0.3142, 0.7546, 0.8545], ["O", 0.4743, 0.9907, 0.9636], ["O", 0.1603, 0.326, 0.6379], ["O", 0.6697, 0.8347, 0.9642], ["O", 0.469, 0.1086, 0.7499], ["O", 0.6624, 0.2066, 0.9086], ["O", 0.5735, 0.893, 0.713], ["O", 0.2534, 0.1055, 0.8429], ["Hf", 0.3527, 0.3271, 0.9414], ["Si", 0.8934, 0.28, 0.7515], ["O", 0.6671, 0.8452, 0.6336], ["O", 0.8404, 0.4926, 0.6884], ["O", 0.8263, 0.9998, 0.6897], ["O", 0.5166, 0.4994, 0.6372], ["O", 0.4804, 0.6004, 0.7399], ["Hf", 0.5529, 0.5696, 0.8466], ["Hf", 0.2616, 0.9031, 0.8398], ["Hf", 0.8275, 0.3198, 0.6621], ["O", 0.2011, 0.9797, 0.7599], ["O", 0.8323, 0.146, 0.9632], ["O", 0.329, 0.4582, 0.8434], ["O", 0.6828, 0.351, 0.6371], ["O", 0.1865, 0.3563, 0.9617], ["Hf", 0.8301, 0.9825, 0.9425], ["O", 0.9316, 0.9277, 0.7494], ["O", 0.9748, 0.6753, 0.7341], ["O", 0.3235, 0.4953, 0.6932], ["Si", 0.3392, 0.9958, 0.6501], ["Si", 0.6779, 0.3467, 0.9273], ["Si", 0.9761, 0.5573, 0.7116], ["O", 0.1943, 0.8555, 0.6366], ["O", 0.6707, 0.3296, 0.9627], ["O", 0.7698, 0.2215, 0.8516], ["O", 0.0384, 0.8336, 0.8557]]}, "definitions": "The barrier for holes is the channel's valence edge less the insulator's, and that for electrons is the insulator's conduction edge less the channel's. By our own rule, the glass's valence edge passes over one filled level for every 20 anions, which in oxides usually puts it 0.2 to 0.7 eV under the highest, and with nitrogen can put it further. Its conduction edge passes over up to as many empty levels that are spread over fewer than ten atoms.", "run_times": ["r²SCAN and HSE06 on the channel's crystal (8 atoms): 8 s on 16 vCPUs (Intel Xeon).", "melt, quench and vibrations of the glass with PET-MAD, 6 runs (102 atoms): 1,969 to 2,621 s each on 4 vCPUs (AMD EPYC).", "r²SCAN relaxation of the glass in the DFT code, 6 runs (102 atoms): 174 to 953 s each on 16 vCPUs (AMD EPYC, Intel Xeon).", "levels of the glass in the DFT code, once with HSE06 and twice with dielectric-dependent PBE0, 6 runs (102 atoms): 341 to 704 s each on 16 vCPUs (AMD EPYC, Intel Xeon).", "melt and quench of the insulator on the channel with PET-MAD, 10 runs (279 atoms): 894 to 1,581 s each on 16 vCPUs (AMD EPYC, Intel Xeon).", "r²SCAN relaxation of the stack in the DFT code, 10 runs (375 atoms): 176 to 565 s each on 16 vCPUs (AMD EPYC, Intel Xeon)."]}